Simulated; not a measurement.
{"film": "amorphous Na₂Si₂O₅", "guest": "Ag", "charge": "0", "method": "Plane-wave PAW DFT in our DFT code, at Γ, in fixed periodic cells with one added atom of the guest. Many starts were proposed by a learned potential, and r²SCAN found every structure here, with a cutoff of 330 eV, coarse grids and a held total spin. Energies are single points at those structures, with a free spin and the program's search for lower electronic states, in r²SCAN, r²SCAN+rVV10 and PBEsol at 570 eV, and in HSE06 and DD-PBE0 at 510 eV. (The cutoffs are smooth, and the program's warnings quote their upper ends, 10% higher.) Another method may prefer another site, spin or path than r²SCAN's. DD-PBE0 is PBE0 with 1/ε∞ of exact exchange, here 0.44. A full shell with a wide gap was tested for a magnetic state only in r²SCAN. There is no spin–orbit coupling, and no thermal or zero-point term. A cell's highest filled and lowest empty Kohn–Sham levels are given where they lie at the guest, shifted for its images, which can put them outside the gap.", "cells": "The film is modelled by 6 periodic cells, with no surface, which were chosen from 8 for a low energy, a wide gap and few dangling bonds. First the learned potential PET-MAD-S 1.6 quenched them from the melt at a median rate of about 70 K/ps, with springs to keep hot anions from pairing. r²SCAN, in an earlier build of our DFT code, then aged each by keeping whichever of over 100 local disturbances lowered it, and r²SCAN+rVV10 relaxed it to zero stress. This record uses 2 of them.", "check_against_measurements": "This film and charge haven't been checked. In the method's main check, which it missed, singly charged ions' barriers in SiO₂ and As₂Se₃ were about a quarter too low. Six looser comparisons were from 56% too low to 31% too high, and four disputed or doubtful measurements were missed by factors of 2 to 9.", "known_errors": "Cells' barriers scatter by a median 21% of their mean. A missed chain leaves a barrier too high, and a missed site too low. Searched twice as hard from another seed, 11 barriers under 2.8 eV moved by a mean of 7% (37% at worst). Higher ones are usually too high: 11 moved by a mean of 12% (39% at worst), mostly downwards. The RPA, at r²SCAN's structures, differed from 113 full shells' barriers by a mean of 4%, and VASP's r²SCAN from 14 barriers by 1%. In cells four times as large, 9 barriers at charge +1 moved by a mean of 1.4%, and 3 other saddles weren't found again. Real films have rarer and deeper traps, and other defects, than a few small cells do.", "film_alone": {"atoms_in_a_cell": {"Na": 24, "O": 60, "Si": 24}, "density_g_per_cm3": 2.49, "r²SCAN_permittivity_at_Γ_as_a_median_of_three_cells": {"static": 5.92, "optical": 2.27}, "gap_at_Γ_eV": {"r²SCAN": 4.28, "r²SCAN+rVV10": 4.16, "PBEsol": 3.69, "HSE06": 5.36, "DD-PBE0": 8.0}}, "definitions": "A cell's barrier is the highest top on the lowest chain of hops found that takes the guest from its lowest site to a site at least 10 Å away, and counts from the lowest site. The search, in r²SCAN, pulled the guest from the low sites in many directions, ran elastic bands between some of them, converged the saddles that mattered, and relaxed to both sides of each. The other methods were run only at the first site and r²SCAN's one or two highest tops, so they can miss their own highest. It's that atom's own barrier, with no field and no other defect. The charge is the whole cell's, and the barrier has no correction for its images. The film's strain energy is that of its atoms as they stand, with the guest taken away, over the untouched film. Its lasting change compares the last site with the first, each emptied and relaxed. Two of the film's atoms count as bonded up to 0.33 Å over their covalent radii's sum, unless both are Si, Ge, B or P and they share two or more N, O or C neighbours. A bond is listed as broken or made only if their distance also changes by over 0.5 Å, and a metal's contacts with metals, Si or Ge aren't listed.", "this_charge's_mean_energy_over_the_stablest_at_mid-gap_eV": {"r²SCAN": 0.98, "HSE06": 1.37}, "mean_barrier_eV": {"r²SCAN": 1.02, "r²SCAN+rVV10": 0.98, "PBEsol": 0.75, "HSE06": 1.09, "DD-PBE0": 1.29}, "methods_spread_percent_of_r²SCAN's": 53, "methods_agree_on_the_cells'_order": true, "rates": {"about": "log₁₀ of the rate a second of such a move, from each method's mean barrier, with an assumed prefactor of 10¹³ a second, no field, and the film and the charge unchanged. An error of 0.2 eV is 1.5 powers of ten at 400 °C.", "100 °C": {"r²SCAN": -0.8, "r²SCAN+rVV10": -0.2, "PBEsol": 2.9, "HSE06": -1.7, "DD-PBE0": -4.4, "r²SCAN's_slowest_and_fastest_cells": [-4.3, 2.9]}, "400 °C": {"r²SCAN": 5.4, "r²SCAN+rVV10": 5.7, "PBEsol": 7.4, "HSE06": 4.8, "DD-PBE0": 3.3, "r²SCAN's_slowest_and_fastest_cells": [3.4, 7.4]}}, "by_cell": {"cell 1": {"search": "321 pulls and 13 bands met 117 sites and 36 converged saddles, in 14,463 force calls, of which the last 4,089 gained little or nothing.", "barrier_eV": {"r²SCAN": 1.28, "r²SCAN+rVV10": 1.26, "PBEsol": 1.09, "HSE06": 1.3, "DD-PBE0": 1.43}, "r²SCAN": {"lowest_site": {"film's_bonds_changed": {"broken": {"Na–O": 7}, "made": {"Na–O": 5}}, "neighbours_Å": "O 2.30, O 2.39, Na 2.85, Na 2.87, Na 3.04, Na 3.26", "guest's_Bader_charge_e": -0.03, "cell's_moment_μB": 1.0, "guest's_Hirshfeld_moment_μB": 0.5, "highest_filled_level": {"over_the_film's_valence_edge_eV": 2.23, "share_on_the_guest": 0.48}, "lowest_empty_level": {"over_the_film's_valence_edge_eV": 3.38, "share_on_the_guest": 0.4}, "film's_strain_energy_eV": 0.37, "atoms_within_3.6_Å_of_the_guest_xyz": "O 0.10 -1.95 -1.21; O 2.18 0.62 -0.77; Na 2.62 -0.40 1.05; Na -2.75 0.29 0.76; Si 1.65 1.46 -1.98; Na -1.77 -1.01 -2.23; Na -0.25 2.82 1.11; Si 0.97 -2.99 -0.43; O 0.62 2.70 -1.56; Na -0.82 -2.19 2.27; O 0.86 0.62 -3.12; O 0.89 -3.10 1.22; O -2.68 -2.05 0.87"}, "highest_top": {"distance_from_the_lowest_site_Å": 7.0, "film's_bonds_changed_since_then": {"broken": {"Na–O": 3}, "made": {"Na–O": 2}}, "neighbours_Å": "O 2.22, Na 2.79, Na 2.82, Na 3.00", "guest's_Bader_charge_e": 0.11, "cell's_moment_μB": 1.0, "guest's_Hirshfeld_moment_μB": 0.43, "highest_filled_level": {"over_the_film's_valence_edge_eV": 3.3, "share_on_the_guest": 0.41}, "film's_strain_energy_eV": 1.14, "atoms_within_3.6_Å_of_the_guest_xyz": "O 0.93 0.06 2.01; O 1.55 0.39 -2.26; Na -1.85 -1.24 -1.67; Na 2.72 0.49 0.58; O -2.97 0.39 0.11; Na -1.75 2.38 0.56; O 1.15 2.77 -0.18; O -1.23 -2.80 -0.15; O -2.01 -1.23 1.97; Si -1.26 -2.56 1.40; Si 1.39 -1.39 2.50; O -1.02 1.23 -2.77; O 0.26 -2.61 2.08; Si 0.59 1.32 -3.19"}, "hops": [{"top_eV": 1.07, "neighbours_at_the_top_Å": "O 2.52, Na 2.80, Na 2.84, Na 3.03, Na 3.17", "next_site_eV": 0.54, "neighbours_there_Å": "O 2.37, O 2.40, Na 2.92, Na 3.13, Na 3.59", "guest_moves_Å": 5.8, "film's_largest_move_Å": 3.1, "lesser_sites_passed": 5}, {"top_eV": 1.26, "neighbours_at_the_top_Å": "O 2.39, O 2.41, Na 2.68, Na 2.80, Na 2.98, Na 3.20, Na 3.30", "next_site_eV": 0.36, "neighbours_there_Å": "O 2.42, O 2.57, O 2.61, Na 2.88, Na 2.94, Na 3.10, Na 3.13", "guest_moves_Å": 1.7, "film's_largest_move_Å": 3.9, "lesser_sites_passed": 2}, {"top_eV": 1.28, "neighbours_at_the_top_Å": "O 2.22, Na 2.79, Na 2.82, Na 3.00", "next_site_eV": 1.1, "neighbours_there_Å": "O 2.17, Na 2.90, Na 2.92", "guest_moves_Å": 3.8, "film's_largest_move_Å": 2.4}, {"top_eV": 1.28, "neighbours_at_the_top_Å": "O 2.21, Na 2.93, Na 3.01", "next_site_eV": 0.79, "neighbours_there_Å": "O 2.52, O 2.55, O 2.57, Na 2.81, Na 3.01, Na 3.08", "guest_moves_Å": 3.2, "film's_largest_move_Å": 2.3, "lesser_sites_passed": 1}], "film's_bonds_changed_at_the_end": {"broken": {"Na–O": 6}, "made": {"Na–O": 10}}, "lasting_change_in_the_film_eV": 0.19}}, "cell 2": {"search": "365 pulls and 9 bands met 45 sites and 22 converged saddles, in 8,134 force calls, of which the last 3,765 gained little or nothing.", "barrier_eV": {"r²SCAN": 0.75, "r²SCAN+rVV10": 0.69, "PBEsol": 0.4, "HSE06": 0.87, "DD-PBE0": 1.15}, "r²SCAN": {"lowest_site": {"film's_bonds_changed": {"broken": {"Na–O": 6}, "made": {"Na–O": 4}}, "neighbours_Å": "O 2.37, O 2.66, Na 2.97, Na 3.42", "guest's_Bader_charge_e": 0.05, "cell's_moment_μB": 1.0, "guest's_Hirshfeld_moment_μB": 0.5, "highest_filled_level": {"over_the_film's_valence_edge_eV": 2.47, "share_on_the_guest": 0.51}, "lowest_empty_level": {"over_the_film's_valence_edge_eV": 3.4, "share_on_the_guest": 0.39}, "film's_strain_energy_eV": 0.33, "atoms_within_3.6_Å_of_the_guest_xyz": "O 1.13 0.80 -1.92; O 2.15 0.24 1.55; O 2.15 -1.90 0.16; Na -2.23 0.37 -1.93; Na 0.27 2.75 -1.34; O -1.57 -2.61 0.61; Na -0.10 0.49 3.38; Si 2.81 -1.25 1.50; Na 3.11 1.14 -1.05; Si 0.73 0.47 -3.42"}, "highest_top": {"distance_from_the_lowest_site_Å": 2.4, "film's_bonds_changed_since_then": {"broken": {"Na–O": 6}, "made": {"Na–O": 6}}, "neighbours_Å": "O 2.18, O 2.23, Na 2.71, Na 3.37", "guest's_Bader_charge_e": 0.34, "cell's_moment_μB": 1.0, "guest's_Hirshfeld_moment_μB": 0.19, "film's_strain_energy_eV": 1.02, "atoms_within_3.6_Å_of_the_guest_xyz": "O -1.05 -1.15 -1.53; O 1.47 0.87 1.42; Na -1.42 1.24 -1.96; O 0.67 -1.60 2.16; O -0.17 2.74 -0.92; Si 1.27 -0.15 2.61; O 2.03 1.39 -1.81; Na 2.02 -2.40 -1.24; Si 1.39 2.85 -1.24; Si -0.67 -1.38 -3.05; Na -3.18 -1.35 -0.70"}, "hops": [{"top_eV": 0.27, "top_is": "the highest point of a pull or a band, as no saddle converged", "neighbours_at_the_top_Å": "O 2.55, O 2.62, Na 2.90, Na 3.19", "next_site_eV": 0.02, "neighbours_there_Å": "O 2.41, Na 2.99, Na 3.01, Na 3.07", "guest_moves_Å": 1.2, "film's_largest_move_Å": 1.1, "lesser_sites_passed": 2}, {"top_eV": 0.75, "neighbours_at_the_top_Å": "O 2.18, O 2.23, Na 2.71, Na 3.37", "next_site_eV": 0.08, "neighbours_there_Å": "O 2.57, O 2.59, O 2.67, Na 2.94, Na 3.10", "guest_moves_Å": 8.3, "film's_largest_move_Å": 2.0, "lesser_sites_passed": 4}, {"top_eV": 0.2, "neighbours_at_the_top_Å": "O 2.29, O 2.52, Na 2.67, Na 2.84", "next_site_eV": 0.04, "neighbours_there_Å": "O 2.40, O 2.64, Na 2.87, Na 3.45", "guest_moves_Å": 3.7, "film's_largest_move_Å": 0.8, "lesser_sites_passed": 1}], "film's_bonds_changed_at_the_end": {"broken": {"Na–O": 4}, "made": {"Na–O": 5}}, "lasting_change_in_the_film_eV": -0.09}}}, "doubts": ["Some of these results are doubtful; see the notes after them."], "notes_on_the_results": {"doubts": ["At the highest top in cell 2, the program questions the state or energy in HSE06 (gap_may_close)."]}, "run_times": ["further relaxations at one charge, in r²SCAN at the searches' cutoff, in our DFT code, 2 runs (109 atoms): 60 to 85 s each on one H200.", "a stretch of the search for hops, in r²SCAN at the searches' cutoff, in our DFT code, 2 runs (109 atoms): 1,477 to 2,321 s each on one H200.", "single points in r²SCAN, with the search for lower states, in our DFT code, 7 runs (108 to 109 atoms): 65 to 326 s each on 8 vCPUs (AMD EPYC, Intel Xeon).", "single points in r²SCAN, then r²SCAN+rVV10, then PBEsol, with the search for lower states, in our DFT code, 5 runs (109 atoms): 104 to 244 s each on 8 vCPUs (AMD EPYC, Intel Xeon).", "single points in HSE06, then DD-PBE0, with the search for lower states, in our DFT code, 5 runs (109 atoms): 21 to 33 s each on one H200.", "relaxations of the film with the guest taken out, in r²SCAN at the searches' cutoff, in our DFT code, 2 runs (108 atoms): 150 to 233 s each on 4 vCPUs (AMD EPYC)."]}